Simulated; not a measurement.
{"material": "Cu₆Sn₅ with Sb on 1 of 10 Sn sites", "family": "alloyed compounds of solder joints and wire bonds", "design": {"compound": "Cu6Sn5", "pad_additive": "none", "pad_percent": 40, "solder_additive": "Sb", "solder_percent": 10}, "formula": "Cu12Sn9Sb", "started_from": "a measured structure of the plain compound (Larsson et al., Acta Crystallographica B, 1994; Crystallography Open Database 2101211)", "space_group_of_that_start": "C2/c", "method": "r²SCAN, at 0 K, with the cell and atoms relaxed and without spin–orbit coupling", "check_against_measurements": {"summary": "For plain compounds the change of volume passed its check against diffraction, where differences between two missed by 1.6 percentage points (root mean square, 106 crystals), or 2.1 for those of Fe and Co (19). So did an additive's effect on it in alloys without Fe or Co, missing by 0.8 in 10 series. The heat was compared with calorimetry on 52 crystals, and on 11 additions, whose effects it missed by 3.7 kJ for each mole of atoms, against a bar of 2.5, and the energy above rivals is unchecked.", "properties": {"change of volume": {"bar": "missed, with an error in an additive's effect of 1.01 percentage points in alloys with Fe or Co, the only ones that missed, against a bar of 1 and 1.7 for predicting no change", "least_change_taken_as_resolved": "2.2 percentage points"}, "heat of reaction": {"bar": "missed, with an error in a change of 11 kJ for each mole of atoms, against a bar of 8 and 27 for predicting no change", "least_change_taken_as_resolved": "11.1 kJ/mol of atoms"}}}, "warnings": "The compound is in the lowest of the ordered structures that were tried, which isn't always the one that is known, and it may form only when hot or under pressure. Most measured compounds of Cu, Ni, Fe and Co give out more heat than is calculated, so a positive heat needn't mean that one doesn't form. The rivals are the elements and a list of binary compounds, calculated in the same way, with no solid solutions or ternary compounds. Phonons aren't tested.", "volume_change_on_forming_from_the_solid_elements_percent": -6.37, "heat_of_formation_kJ_per_mole_of_atoms": -2.8, "energy_above_its_rivals_kJ_per_mole_of_atoms": 1.29, "rivals_lowest_mixture_by_shares_of_the_atoms": {"Cu": 0.136, "Sb": 0.045, "CuSn": 0.818}, "largest_move_of_an_atom_on_relaxing_angstrom": 0.12, "largest_strain_of_the_cells_shape_percent": 0.3, "passes_the_test_of_stability": true, "test_of_stability": "On relaxing, no atom moves by over 0.6 Å and the cell's shape strains by at most 12%. The crystal also lies at most 5 kJ for each mole of atoms above its rivals, or, if the compound without additives already lies above its own rivals, at most 5 kJ more than that.", "volume_cubic_angstrom_per_atom": 17.746, "density_g_per_cm3": 8.306, "structure_before_relaxing": {"cell_angstrom": [[6.6095, 0.0, 0.0], [2.5952, 6.0787, 0.0], [1.2571, 0.8302, 9.7203]], "symbols": ["Cu", "Cu", "Cu", "Cu", "Cu", "Cu", "Cu", "Cu", "Cu", "Cu", "Cu", "Cu", "Sn", "Sn", "Sn", "Sn", "Sn", "Sn", "Sb", "Sn", "Sn", "Sn"], "fractional_positions": [[0.0, 0.0, 0.0], [0.0, 0.0, 0.5], [0.1667, 0.8333, 0.25], [0.8333, 0.1667, 0.75], [0.3862, 0.4138, 0.2], [0.6138, 0.5862, 0.8], [0.5862, 0.6138, 0.3], [0.4138, 0.3862, 0.7], [0.811, 0.7972, 0.8917], [0.189, 0.2028, 0.1083], [0.2028, 0.189, 0.6083], [0.7972, 0.811, 0.3917], [0.8057, 0.1943, 0.25], [0.1943, 0.8057, 0.75], [0.2389, 0.5445, 0.4666], [0.7611, 0.4555, 0.5334], [0.4555, 0.7611, 0.0334], [0.5445, 0.2389, 0.9666], [0.9551, 0.6217, 0.1442], [0.0449, 0.3783, 0.8558], [0.3783, 0.0449, 0.3558], [0.6217, 0.9551, 0.6442]]}, "structure_after_relaxing": {"cell_angstrom": [[6.6092, -0.0152, -0.0044], [2.5811, 6.0762, -0.0044], [1.2486, 0.8235, 9.7107]], "symbols": ["Cu", "Cu", "Cu", "Cu", "Cu", "Cu", "Cu", "Cu", "Cu", "Cu", "Cu", "Cu", "Sn", "Sn", "Sn", "Sn", "Sn", "Sn", "Sb", "Sn", "Sn", "Sn"], "fractional_positions": [[-0.00315, 0.00366, 0.00039], [0.00091, -0.00127, 0.50017], [0.16436, 0.84158, 0.25135], [0.83807, 0.15855, 0.74955], [0.37321, 0.42607, 0.20277], [0.62791, 0.57431, 0.7963], [0.57749, 0.62719, 0.29522], [0.42488, 0.37332, 0.70259], [0.81175, 0.79901, 0.89318], [0.18643, 0.20203, 0.10894], [0.19861, 0.1875, 0.60846], [0.80286, 0.80913, 0.39187], [0.79782, 0.19809, 0.25161], [0.1992, 0.8001, 0.75069], [0.22989, 0.55372, 0.47157], [0.77176, 0.44372, 0.52939], [0.44095, 0.77393, 0.02643], [0.55336, 0.2289, 0.96981], [0.9448, 0.63293, 0.14445], [0.05801, 0.36766, 0.85433], [0.37107, 0.05834, 0.35772], [0.62981, 0.94151, 0.64322]]}, "additives_sites": "One ordered arrangement, the lowest that the learned potential PET-MAD found on relaxing candidates. It also gave the starting volume.", "unused_percentage": "Where the design's additive is \"none\", nothing is added, and the percentage beside it has no effect.", "run_times": ["search of arrangements with the learned potential PET-MAD (22 atoms): 16 s on 16 vCPUs (AMD EPYC).", "r²SCAN relaxation of the cell (22 atoms): 261 s on 16 vCPUs (AMD EPYC).", "r²SCAN relaxation of the cell (22 atoms): 395 s on 60 vCPUs (AMD EPYC).", "r²SCAN bands in the DFT code (22 atoms): 201 s on 60 vCPUs (AMD EPYC)."]}